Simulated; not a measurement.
{"formula": "AgZnNiF6", "space_group": "C2/c", "property": "surface energy and band edges", "of": {"face": "(0 1 0)", "termination": "Zn, with 2 F at 0.17 Å and NiF2 at 1.52 Å beneath it as cut"}, "method": {"name": "r²SCAN+U (U = 2.4 eV on Ni) on a slab, with HSE06 for the band edges that are marked so", "program": "dft", "known_error": "Magnets with a gap are untested, and on ten faces of other crystals ionisation energies were on average 0.8 eV too low in r²SCAN and 0.4 eV off in HSE06, and up to 1.7 and 1.1 too low. No slab in those tests had a U."}, "notes": ["The slab was started in the crystal's magnetic order, and no other was tried at the face.", "The moments are sizes, for each element's outermost atoms, however deep those lie. Each is within a sphere whose radius is about 0.4 of its atom's shortest bond, so a change in that bond at the face changes the value by that alone.", "The cut isn't flat, but goes round some atoms.", "The cut breaks 8.2 Ag–F (2.50 Å) and 8.2 Zn–F (2.06 Å) bonds per nm², for the two new faces together.", "With a U, the d or f electrons at a face may have several states, and no other was sought.", "The slab is bare and stoichiometric. A learned potential (PET-OMat) chose its cut and starting positions, from which r²SCAN+U relaxed it, with its middle held. A reconstruction may have been missed.", "The remaining notes are on the crystal's structure and ground state.", "r²SCAN+U can choose the wrong magnetic order, or give one to a crystal that really has none."], "caution": "The crystal's structure or ground state is in some doubt; see the notes after the results.", "structure": {"cell": {"a": 5.152, "b": 9.213, "c": 9.528, "beta": 91.56}, "sites": [["Ag", "4a", 0, 0, 0], ["Zn", "4e", 0, 0.3167, 0.25], ["Ni", "4e", 0, 0.6482, 0.25], ["F", "8f", 0.1596, 0.4864, 0.363], ["F", "8f", 0.1832, 0.1534, 0.3682], ["F", "8f", 0.1872, 0.2013, 0.8585]], "relaxed_in": "r²SCAN+U (U = 2.4 eV on Ni)", "starting_structure": "a calculated one from the Alexandria database", "slab": {"atoms": 108, "thickness_A": 27.6, "surface_cell": {"a": 5.15, "b": 9.53, "gamma": 88.4}}}, "values": {"surface_energy_J_per_m2": 0.53, "ionisation_energy_eV": 7.07, "electron_affinity_eV": 6.43, "ionisation_energy_hse06_eV": 7.92, "electron_affinity_hse06_eV": 5.83, "gap_at_face_eV": 0.64, "tensile_surface_stress_averaged_over_directions_N_per_m": -0.1, "outer_atoms_move_out_from_slab_middle_A": {"Zn": -0.24}, "moment_within_spheres_of_topmost_atoms_μB": {"Ni": 1.72, "Ag": 0.53}, "their_moment_within_spheres_in_the_crystal_μB": {"Ni": 1.69, "Ag": 0.56}}, "ground_state": {"method": "r²SCAN+U", "program": "dft", "energy_above_hull_meV_per_atom": 32, "magnetic_order": "ferrimagnetic", "kind_of_order_is_decided_in_this_method": false}, "notes_on_the_results": {"notes": ["The remaining notes are on the crystal's structure and ground state.", "The crystal's relaxation began in space group P-31c with 18 atoms in the primitive cell, and didn't keep that symmetry.", "The magnetic order is undecided, since the lowest states are too close to rank with confidence.", "The gap depends on the order: in r²SCAN+U and on the same k-points, another state, with opposed spins and no net moment, has a gap that is 0.15 eV wider.", "The crystal has moments on Ag, which has no U, and in our tests on such compounds the gap in r²SCAN+U was typically a third of HSE06's."]}, "run_times": {"this_property": ["The learned potential PET-OMat, first guess at the structure, which DFT may not use (36 atoms): 9 s on 4 vCPUs (AMD EPYC).", "The learned potential PET-OMat, screening and relaxations of candidate slabs, 5 runs: from 12 s (at most 96 atoms) to 8.5 min (at most 197 atoms, 11 faces) on 16 vCPUs, summing to 14 min.", "r²SCAN+U relaxation in a fixed cell, 9 runs (spin-polarised, cell with vacuum): from 1.9 min (72 atoms, 15 k-points, 4 steps) to 8.7 min (180 atoms, 12 k-points, 7 steps) on 16 vCPUs, summing to 44 min.", "r²SCAN+U single point, 16 runs (spin-polarised): from 44 s (36 atoms, 108 k-points) to 22 min (180 atoms, 24 k-points, cell with vacuum) on 16 vCPUs, summing to 74 min.", "r²SCAN+U single point with band energies, 4 runs (spin-polarised): from 8 s (18 atoms, 108 k-points, bands at 1 k-point) to 13 min (108 atoms, 18 k-points, bands at 22 k-points, cell with vacuum) on 16 vCPUs, summing to 31 min.", "r²SCAN+U single point with band energies (18 atoms, 32 k-points, bands at 1 k-point, spin-polarised): 27 s on 4 vCPUs (Intel Xeon).", "HSE06 single point with band energies (18 atoms, 32 k-points, bands at 3 k-points, spin-polarised): 60 s on 16 vCPUs (AMD EPYC).", "HSE06 single point, 3 runs (spin-polarised, cell with vacuum): from 12 min to 18 min (both of those: 72 atoms, 8 k-points) on 16 vCPUs, summing to 48 min.", "HSE06 single point (108 atoms, 6 k-points, spin-polarised, cell with vacuum): 25 min on 32 vCPUs (Intel Xeon).", "Together these used 70 vCPU-hours.", "These runs were for 4 cuts of its faces together."]}}